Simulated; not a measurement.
{"formula": "ScHfFeCu", "space_group": "P4mm", "property": "magnetocrystalline anisotropy and orbital moments", "method": {"name": "r²SCAN with spin–orbit coupling, in the projected form, by second variation, summed by tetrahedra", "program": "dft", "known_error": "On 20 ferromagnetic metals in our tests, given their measured structures and orders, it had the measured easy direction for 16 and the anisotropy constant within a factor of two for 10, but another order can reverse its sign. r²SCAN has no unique form for spins that can tilt. On 60 random magnets with small cells, in the DFT code but with smearing, older PAW data and coarser k-meshes, the spin–orbit part in its multicollinear form, which we trust less, differed from the projected form's by a median of 21%, and had the other sign for 6. In the projected form, second variation came within 10% of self-consistent runs for 56 of the 58 of those that had both."}, "notes": ["With so heavy an element, second variation can be a third off a self-consistent result.", "The anisotropy is for 0 K, and includes the dipolar energy. We haven't tested the orbital moments against measurements.", "The remaining notes are on the crystal's structure and ground state.", "r²SCAN puts the magnetic metals Cr, Fe and Co too low in energy beside many of their compounds, so one that has been made can seem unstable, most of all where that element is among its competing phases.", "r²SCAN can give a metal moments that are too large, or that the real one lacks, and can choose the wrong order."], "caution": "Some of these results are doubtful; see the notes after them.", "values": {"anisotropy_constant_MJ_per_m3": 0.51, "anisotropy_energy_meV_per_magnetic_atom": 0.21, "easy_axis": "c", "direction_is_clear_of_the_k_point_error": false, "spin_magnetisation_T": 0.12, "orbital_moments_μB": {"spins along c": {"Sc": -0.005, "Hf": -0.03, "Fe": 0.026}, "spins along a": {"Sc": 0.001, "Hf": -0.021, "Fe": 0.028}}}, "structure": {"cell": {"a": 3.201, "c": 6.388}, "sites": [["Sc", "1a", 0, 0, 0], ["Hf", "1a", 0, 0, 0.4751], ["Fe", "1b", 0.5, 0.5, 0.2556], ["Cu", "1b", 0.5, 0.5, 0.7323]], "relaxed_in": "r²SCAN", "starting_structure": "a calculated one from the Alexandria database"}, "ground_state": {"method": "r²SCAN", "program": "dft", "energy_above_hull_meV_per_atom": 103, "magnetic_order": "ferromagnetic"}, "notes_on_the_results": {"notes": ["Spin–orbit coupling is added to the collinear state by second variation. In r²SCAN the spin moments within atomic spheres are Sc −0.21, Hf −0.20, Fe 1.50 μB.", "The easy axis comes out as c. Spins at right angles to it, along a, cost 0.208 meV per magnetic atom more, so K = 0.51 MJ/m³, to within about 0.26 from the k-points and how they are summed. K is too near its error, so which direction is easier isn't settled.", "In meV per magnetic atom, the energy along a less that along c is made of +0.142 from spin–orbit coupling in second variation with smearing, +0.074 from removing the smearing and −0.008 from the dipolar fields between the atoms (without a sample's shape). Half the change in each element's spin–orbit energy is Sc +0.004, Hf +0.201, Fe −0.068, Cu −0.025. That splits what two elements cause together equally between them, and would add up to the first part if second order were exact. The shares leave out what removing the smearing adds, so they are at best a rough guide to which element causes the anisotropy.", "Orbital moments are means over a site's atoms, projected on orthogonalised (Löwdin) atomic orbitals, in second variation, and positive where parallel to the atom's spin.", "The anisotropy field 2|K|/M would be 10.3 T and the hardness 6.41, but no field, magnetic hardness or energy product is given as a value, since K's sign isn't settled.", "The dipolar part is summed over the spin density of the run without spin–orbit coupling. It leaves out each atom's field on itself, taking an atom to be all the points that lie nearest to it. With touching spheres as the atoms, it would be −0.007 meV per magnetic atom, in place of −0.008.", "In its projected form, r²SCAN sees the spin density only along the direction that is being tested, so a tilt of the spins away from that direction has no exchange field.", "The finest k-mesh has 13,824 points. The directions' energies are summed on it by tetrahedra, which have no smearing but converge more slowly with the k-mesh. The density, the spin and orbital moments and the elements' shares have a Gaussian smearing of 0.1 eV. The PAW data and the cutoff, of 561 eV, are the defaults of the DFT code."]}, "run_times": {"this_property": ["r²SCAN single point (4 atoms, 512 k-points, spin-polarised): 18 s on 4 vCPUs (Intel Xeon).", "NumPy and SciPy, dipolar sum over the spin density: 2 s on 4 vCPUs (Intel Xeon).", "r²SCAN single point with force-theorem magnetic anisotropy, continued from the converged state, 2 runs (4 atoms, 512 k-points, spin-polarised): 1.8 min (4,096-point k-mesh for the non-self-consistent bands) and 3.8 min (13,824-point k-mesh for the non-self-consistent bands) on 4 vCPUs (Intel Xeon).", "Together these used 24 vCPU-minutes."]}}